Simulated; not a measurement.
{"material": "amorphous Si₅₂B₂₉P₁₉ oxide", "family": "silicate glasses and oxynitrides", "design": {"base": "Si", "second": "B", "second_percent": 29, "third": "P", "third_percent": 19, "fourth": null, "fourth_percent": 0, "nitrogen": 0}, "nominal_atomic_percent": {"B": 9.83, "O": 66.1, "P": 6.44, "Si": 17.63}, "method": "One cell of this glass, which learned potentials quenched from the melt and DFT then relaxed. One cell's values scatter about the glass's. Springs kept the hot anions from pairing. So fast a quench leaves more disorder than a real glass has, and the composition may really crystallise or unmix. VASP then calculated the cells in r²SCAN+rVV10 at one k-point, without spin. A learned potential proposes how the ions follow a strain or a field, and directions in which it slides are pinned. That can leave one cell's modulus a fifth too high. The moduli are Voigt's averages, an upper bound. Neighbours are counted within 1.32 times the cation's usual distance to its three nearest anions, and their means are over the cations. The mean bond length averages each kind of bond's median. The formation energy is from the elements' crystals and molecules, with no correction. The electrons' responses are plain r²SCAN's. The spectrum is of independent electrons on a finer mesh, with the empty bands raised by HSE06's shift. Tauc's line is fitted where α is 30,000 to 200,000 per cm, and no gap is given where it ends well below the cells' lowest transitions. The index is at 633 nm, from ε∞ in a finite field, with that spectrum's dispersion.", "check_against_measurements": {"summary": "Against measurements on dense films and bulk glasses of oxides and oxynitrides, this method's mean error, and its root-mean-square error in a change, were: density 1% low and 5% (45 cases); Young's modulus 18% low and 21% (29 cases); index 1% high and 3% (34 cases); dielectric constant κ 3% low and 37% (76 cases); Tauc gap 13% low and 23% (31 cases, and 1 with no value). Over amorphous materials of all sorts, they were 1% high and 2% for 50 bond lengths, and 1% high and 13% for 53 coordination numbers. No formation energy or thermal conductivity was compared.", "properties": {"density": {"bar": "met", "least_change_taken_as_resolved": "12%"}, "Young's modulus": {"bar": "missed, with an error in a change of 21% (23% among films), against a bar of 11% and 64% for predicting no change", "least_change_taken_as_resolved": "26%"}, "refractive index": {"bar": "missed, with an error in a change of 4.1% among films, against a bar of 3.5% and 19% for predicting no change", "least_change_taken_as_resolved": "7%"}, "dielectric constant κ": {"bar": "missed, with an error in a change of 37% (45% among films), against a bar of 15% and 90% for predicting no change", "least_change_taken_as_resolved": "45%"}, "Tauc gap": {"bar": "missed, with an error in a change of 23%, against a bar of 9% and 39% for predicting no change", "least_change_taken_as_resolved": "26%"}, "mean bond length": {"bar": "missed, with an error in a change of 2.7% among films, against a bar of 2% and 22% for predicting no change", "least_change_taken_as_resolved": "4%"}, "mean coordination number": {"bar": "missed, with an error in a change of 13% (15% among films), against a bar of 10% and 69% for predicting no change", "least_change_taken_as_resolved": "17%"}}}, "atoms_in_the_cell": {"B": 10, "O": 66, "P": 6, "Si": 18}, "density_g_per_cm3": 2.191, "youngs_modulus_gpa": 38.348, "mean_coordination": 3.706, "mean_bond_length_angstrom": 1.549, "formation_energy_ev_per_atom": -2.707, "static_dielectric_constant": 3.857, "refractive_index": 1.474, "tauc_gap_ev": 7.758, "bulk_modulus_gpa": 21.988, "shear_modulus_gpa": 15.855, "electronic_dielectric_constant": 2.15, "hse06_gap_between_levels_at_gamma_ev": 7.165, "failures": [], "structure_from_the_learned_potential": {"cubic_cell_side_angstrom": 11.268, "positions_angstrom": {"B": [[10.102, 6.865, 1.872], [6.799, 7.043, 5.516], [7.216, 2.609, 0.584], [6.619, 7.769, 7.96], [9.196, 0.139, 5.718], [4.525, 0.19, 7.659], [5.721, 1.451, 2.113], [6.544, 10.995, 6.136], [3.342, 7.462, 6.792], [1.979, 2.151, 10.955]], "O": [[8.876, 8.451, 10.214], [10.771, 9.163, 0.379], [6.526, 5.464, 2.277], [2.805, 3.688, 7.226], [2.551, 4.749, 4.813], [6.441, 7.033, 6.833], [3.86, 10.278, 7.73], [2.361, 7.209, 3.76], [10.034, 6.213, 5.304], [0.412, 5.219, 3.55], [3.557, 6.127, 6.746], [4.828, 1.071, 1.114], [5.821, 0.247, 7.16], [11.173, 7.665, 2.285], [4.096, 5.685, 9.473], [5.521, 3.858, 4.092], [11.105, 8.09, 6.67], [7.935, 4.366, 8.222], [5.47, 3.418, 7.465], [0.975, 5.652, 6.704], [4.723, 8.867, 3.49], [7.108, 3.91, 0.175], [3.651, 10.257, 0.586], [9.72, 6.892, 0.555], [7.486, 1.882, 8.421], [2.259, 9.603, 9.77], [9.814, 1.478, 9.633], [10.269, 2.918, 0.463], [1.172, 10.189, 7.409], [7.97, 10.837, 9.547], [5.055, 0.106, 10.042], [6.846, 8.172, 4.723], [2.685, 8.011, 7.832], [0.858, 2.138, 10.137], [9.988, 3.488, 6.812], [9.515, 1.378, 5.235], [10.226, 10.51, 5.873], [7.575, 2.96, 6.004], [0.773, 10.083, 2.41], [7.635, 1.618, 11.061], [2.575, 5.201, 2.141], [5.924, 6.273, 11.149], [9.445, 6.058, 2.718], [4.058, 2.218, 5.481], [3.843, 1.359, 7.893], [3.763, 8.227, 5.736], [5.839, 7.588, 9.086], [10.004, 9.817, 8.327], [10.413, 3.863, 9.376], [5.35, 1.294, 3.41], [5.804, 10.349, 5.157], [7.907, 11.076, 6.081], [3.382, 2.85, 2.904], [4.089, 7.881, 10.79], [7.054, 5.839, 4.915], [2.2, 3.166, 0.542], [7.58, 8.729, 7.968], [2.862, 1.099, 10.819], [1.841, 8.362, 0.838], [6.776, 2.251, 1.84], [6.951, 9.919, 2.876], [9.944, 5.96, 7.869], [11.241, 7.448, 9.818], [9.455, 3.856, 4.252], [4.737, 6.35, 3.977], [4.629, 4.16, 0.936]], "P": [[4.903, 6.749, 10.045], [0.556, 8.926, 1.569], [4.181, 0.32, 11.195], [10.238, 7.931, 10.751], [6.153, 9.387, 3.967], [10.63, 2.635, 10.347]], "Si": [[7.056, 3.162, 7.535], [9.132, 2.915, 5.536], [8.194, 1.15, 9.648], [2.433, 5.027, 6.414], [1.961, 5.615, 3.568], [4.547, 2.576, 4.008], [6.04, 4.942, 0.829], [2.952, 8.996, 11.081], [9.561, 4.411, 8.089], [10.953, 9.653, 7.035], [10.87, 6.508, 6.66], [3.855, 7.672, 4.218], [8.586, 9.488, 8.978], [3.206, 3.818, 1.618], [10.134, 5.301, 3.984], [5.986, 5.349, 3.791], [4.072, 2.699, 7.035], [2.472, 9.585, 8.161]]}}, "structure_relaxed_by_dft": {"cubic_cell_side_angstrom": 11.203, "positions_angstrom": {"B": [[10.053, 6.822, 1.84], [6.771, 7.02, 5.441], [7.219, 2.588, 0.62], [6.561, 7.752, 7.887], [9.142, 0.139, 5.667], [4.51, 0.16, 7.665], [5.719, 1.425, 2.123], [6.503, 10.92, 6.114], [3.317, 7.395, 6.777], [1.985, 2.132, 10.87]], "O": [[8.862, 8.377, 10.141], [10.747, 9.101, 0.353], [6.504, 5.461, 2.251], [2.721, 3.633, 7.213], [2.515, 4.695, 4.788], [6.376, 7.045, 6.746], [3.873, 10.167, 7.741], [2.32, 7.166, 3.752], [9.948, 6.203, 5.259], [0.381, 5.18, 3.513], [3.528, 6.058, 6.713], [4.856, 1.069, 1.086], [5.797, 0.237, 7.149], [11.085, 7.651, 2.294], [4.093, 5.635, 9.414], [5.49, 3.823, 4.054], [11.053, 8.064, 6.615], [7.857, 4.359, 8.205], [5.388, 3.395, 7.468], [0.939, 5.617, 6.662], [4.663, 8.832, 3.459], [7.121, 3.883, 0.181], [3.676, 10.189, 0.608], [9.749, 6.812, 0.502], [7.411, 1.877, 8.413], [2.238, 9.542, 9.757], [9.759, 1.477, 9.563], [10.223, 2.912, 0.453], [1.193, 10.148, 7.373], [7.919, 10.76, 9.513], [5.039, 0.098, 9.968], [6.81, 8.125, 4.607], [2.659, 7.934, 7.824], [0.856, 2.107, 10.06], [9.898, 3.492, 6.769], [9.44, 1.383, 5.185], [10.183, 10.459, 5.817], [7.487, 2.942, 5.991], [0.764, 10.061, 2.391], [7.621, 1.575, 11.052], [2.563, 5.18, 2.119], [5.947, 6.243, 11.034], [9.358, 6.032, 2.673], [4.017, 2.203, 5.465], [3.791, 1.314, 7.874], [3.733, 8.171, 5.723], [5.759, 7.586, 8.999], [9.962, 9.793, 8.278], [10.37, 3.852, 9.312], [5.314, 1.255, 3.412], [5.748, 10.263, 5.152], [7.862, 10.995, 6.032], [3.368, 2.823, 2.86], [4.071, 7.806, 10.755], [7.045, 5.803, 4.87], [2.217, 3.171, 0.484], [7.554, 8.678, 7.912], [2.854, 1.065, 10.78], [1.853, 8.299, 0.891], [6.766, 2.246, 1.877], [6.858, 9.951, 2.847], [9.845, 5.963, 7.826], [0.027, 7.423, 9.697], [9.344, 3.843, 4.212], [4.706, 6.31, 3.961], [4.629, 4.156, 0.907]], "P": [[4.888, 6.712, 9.972], [0.557, 8.889, 1.577], [4.184, 0.311, 11.134], [10.234, 7.87, 10.65], [6.088, 9.356, 3.925], [10.578, 2.623, 10.276]], "Si": [[6.976, 3.152, 7.524], [9.038, 2.908, 5.5], [8.141, 1.134, 9.618], [2.389, 4.973, 6.39], [1.931, 5.571, 3.547], [4.509, 2.544, 3.989], [6.046, 4.927, 0.801], [2.951, 8.931, 11.055], [9.482, 4.41, 8.055], [10.912, 9.621, 6.986], [10.784, 6.491, 6.617], [3.818, 7.628, 4.202], [8.552, 9.431, 8.926], [3.206, 3.806, 1.583], [10.037, 5.28, 3.946], [5.961, 5.314, 3.761], [4.002, 2.66, 7.024], [2.463, 9.512, 8.149]]}}, "run_times": ["melt and quench on the learned potential PET-MAD-S 1.6, 6 runs (97 to 100 atoms): 4,213 to 5,245 s each on 4 vCPUs (AMD EPYC).", "r²SCAN+rVV10 relaxation in VASP, 6 runs (97 to 100 atoms): 177 to 866 s each on 16 vCPUs (AMD EPYC, Intel Xeon).", "r²SCAN response to a field in VASP, 4 runs (97 to 100 atoms): 614 to 1,838 s each on 16 vCPUs (AMD EPYC, Intel Xeon).", "r²SCAN response to a field in VASP (again, by damped steps, as the Born charges had missed their sum rule), 3 runs (97 to 100 atoms): 1,169 to 1,721 s each on 16 vCPUs (AMD EPYC, Intel Xeon).", "r²SCAN+rVV10 force constants in VASP, 4 runs (97 to 100 atoms): 558 to 692 s each on 16 vCPUs (AMD EPYC, Intel Xeon).", "r²SCAN+rVV10 elastic constants in VASP, 6 runs (97 to 100 atoms): 567 to 1,088 s each on 16 vCPUs (AMD EPYC, Intel Xeon).", "HSE06 levels in VASP, 4 runs (97 to 100 atoms): 81 to 156 s each on 16 vCPUs (AMD EPYC, Intel Xeon).", "r²SCAN optical spectrum in VASP, 4 runs (97 to 100 atoms): 482 to 567 s each on 16 vCPUs (AMD EPYC, Intel Xeon)."]}